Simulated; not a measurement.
{"formula": "ZrTi6Pb4", "space_group": "R-3m", "property": "plasma frequency and Fermi velocity", "method": {"name": "r²SCAN", "program": "The DFT code and BoltzTraP2 26.3.1", "known_error": "In our tests on 28 metals, its plasma frequencies missed the measured ones by 13% in the median and were mostly too high, most of all in the magnets Fe and FeSn, at 1.7 and 2.6 times the measured."}, "notes": ["BoltzTraP2 interpolated the bands from 2596 irreducible k-points. The sums over the Fermi surface are at 300 K, without spin–orbit coupling, averaged over magnetic domains. The plasma frequency is Drude's, unscreened. All electrons are taken to have one mean free path λ, which isn't calculated. Correlations that make electrons heavier are left out.", "These are the figures of the magnetic order that is given, and can change much with that order.", "The remaining notes are on the crystal's structure and ground state.", "r²SCAN can give a metal moments that are too large, or that the real one lacks, and can choose the wrong order."], "caution": "The crystal's structure or ground state is in some doubt; see the notes after the results.", "structure": {"cell": {"a": 5.822, "c": 22.87}, "sites": [["Zr", "3a", 0, 0, 0], ["Ti", "18h", 0.159, 0.841, 0.439], ["Pb", "6c", 0, 0, 0.1263], ["Pb", "6c", 0, 0, 0.3315]], "relaxed_in": "r²SCAN", "starting_structure": "a calculated one from the Open Quantum Materials Database"}, "values": {"plasma_frequency_eV": 1.42, "rms_fermi_velocity_1e5_m_per_s": 1.69, "resistivity_times_mean_free_path_1e-16_ohm_m2": 44.7, "lowest_plasma_frequency_eV": 1.02, "highest_plasma_frequency_eV": 1.58, "resistivity_times_mean_free_path_along_best_axis_1e-16_ohm_m2": 37.4, "resistivity_times_mean_free_path_along_worst_axis_1e-16_ohm_m2": 73.5}, "ground_state": {"method": "r²SCAN", "program": "dft", "energy_above_hull_meV_per_atom": 0, "magnetic_order": "antiferromagnetic"}, "notes_on_the_results": {"notes": ["The plasma frequency is 1.58 eV in the ab plane and 1.02 along c, with a root mean square of 1.42. On their own k-mesh, these sums have 0.55 states per eV and atom at the Fermi level.", "The resistivity times λ is 37.4 × 10⁻¹⁶ Ω m² in the ab plane and 73.5 along c, with a harmonic mean of 44.7.", "The remaining notes are on the crystal's structure and ground state.", "In its magnetic order, a distortion strains the crystal by up to 0.5% and shifts atoms by up to 0.03 Å, which is averaged out in the structure that is given."]}, "run_times": {"this_property": ["r²SCAN single point with band energies, 15 runs (22 atoms, 250 k-points, spin-polarised): from 2.8 min (bands at 433 k-points) to 7.7 min (bands at 320 k-points) on 16 vCPUs, summing to 76 min.", "BoltzTraP2, band interpolation and Boltzmann transport, 5 runs (22 atoms, 22 bands): from 2 s (52 irreducible k-points) to 43 s (2,596 irreducible k-points) on 4 vCPUs (AMD EPYC), summing to 60 s.", "Together these used 20 vCPU-hours."]}}